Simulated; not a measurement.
{"material": "amorphous Nb₀.₈Zr₀.₂O₂.₄ on GaN", "family": "amorphous insulators on GaN and silicon carbide", "design": {"channel": "GaN", "host": "Nb", "guest": "Zr", "share": 0.2, "nitrogen": 0}, "what": "one periodic stack of amorphous Nb₀.₈Zr₀.₂O₂.₄ and GaN(0001), with two interfaces", "formula": "Ga120Nb24Zr6H18N120O81", "method": "Quenched from the melt with the learned potential PET-MAD, and partly relaxed in r²SCAN with the channel's inner planes held. The barriers use this stack's line-up, HSE06 edges for the channel, and dielectric-dependent PBE0 edges for the vibrating glass. The channel is two mirrored halves, whose backs are capped with hydrogen and face each other across a gap.", "check_against_measurements": {"summary": "Barriers for holes were compared with 18 photoemission values from three groups, mostly of simple oxides on GaN. A change of insulator within one group's values was 0.63 eV off, against 1.03 eV for predicting no change, but among the metal oxides alone it was hardly better than predicting no change. Barriers for electrons failed the same check (1.6 eV off, no better than no change), and oxynitrides, the interface's own dipole and the other properties are unchecked.", "properties": {"barrier for holes": {"bar": "missed, with an error in a change of 0.63 eV, where 0.5 was allowed and predicting no change gives 1.03", "least_change_taken_as_resolved": "0.65 eV"}}, "failed": {"barrier for electrons": "an error in a change of 1.63 eV, against a bar of 0.50 and 1.60 for predicting no change"}}, "known_limit": "Against 12 measured cases on GaN and SiC, ten of this method's conduction edges were within about 0.8 eV, as often high as low. MgO's was about 3 eV too low, and that of an oxide of Al and Ti 1.5 eV too high. So a change in the barrier for electrons between insulators was no better than predicting none.", "caveats": ["By our own rule, a cell is partly crystallised if its cations' strongest Bragg peak is over half a perfect crystal's. Glassy ones have 0.15 to 0.4 of it, and some lie between.", "The hybrid's gaps of these glasses can miss those of real films by about 2 eV either way. Silica's is 9.9 eV against a measured 8.9 (Afanas'ev and Stesmans, 2000), and MgO's barriers on GaN are 2.3 eV for holes and 0.1 for electrons, against a measured 1.2 and 2.8 (Supardan and colleagues, 2019)."], "quench_ps": 14.1, "partly_crystallised": false, "strongest_bragg_peak_of_the_cations": 0.282, "barriers_ev": {"electrons": 1.145, "holes": 0.816}, "r2scan_gap_at_one_k_point_ev": 2.398, "largest_force_left_ev_angstrom": 0.042, "structure_from_learned_potential": {"lattice_angstrom": [[9.567, 5.524, 0.0], [-9.567, 5.524, 0.0], [0.0, 0.0, 50.092]], "sites_fractional": [["Ga", 1.0, 0.4955, 0.5616], ["Ga", 0.1645, 0.8297, 0.5608], ["Ga", 0.9941, 0.9948, 0.5616], ["Ga", 0.1676, 0.3335, 0.5582], ["Ga", 0.3309, 0.6657, 0.5597], ["Ga", 0.3295, 0.1626, 0.5629], ["Ga", 0.4996, 0.5026, 0.5583], ["Ga", 0.6643, 0.8333, 0.5598], ["Ga", 0.4991, 0.002, 0.5595], ["Ga", 0.6633, 0.332, 0.5597], ["Ga", 0.8336, 0.6658, 0.5603], ["Ga", 0.8314, 0.1681, 0.5577], ["N", 0.1638, 0.6629, 0.5472], ["N", 0.3305, 0.9989, 0.5482], ["N", 0.163, 0.1615, 0.5487], ["N", 0.3335, 0.5011, 0.5462], ["N", 0.4972, 0.8329, 0.5474], ["N", 0.4938, 0.3302, 0.5478], ["N", 0.6685, 0.6694, 0.5471], ["N", 0.8317, 0.9991, 0.5472], ["N", 0.6646, 0.1687, 0.5463], ["N", 0.8339, 0.4982, 0.5481], ["N", 0.9986, 0.8319, 0.5479], ["N", 0.0004, 0.3324, 0.5466], ["Ga", 0.166, 0.6659, 0.5085], ["Ga", 0.3327, 1.0, 0.5089], ["Ga", 0.1663, 0.1651, 0.509], ["Ga", 0.3335, 0.5006, 0.5077], ["Ga", 0.4995, 0.8332, 0.5083], ["Ga", 0.4985, 0.332, 0.5086], ["Ga", 0.6675, 0.6675, 0.5081], ["Ga", 0.8337, 0.9996, 0.5083], ["Ga", 0.6662, 0.1671, 0.5077], ["Ga", 0.834, 0.4998, 0.5088], ["Ga", 1.0, 0.8332, 0.5087], ["Ga", 0.0003, 0.3341, 0.5079], ["N", 0.0, 0.5, 0.4955], ["N", 0.1667, 0.8333, 0.4955], ["N", 0.0, 0.0, 0.4955], ["N", 0.1667, 0.3333, 0.4955], ["N", 0.3333, 0.6667, 0.4955], ["N", 0.3333, 0.1667, 0.4955], ["N", 0.5, 0.5, 0.4955], ["N", 0.6667, 0.8333, 0.4955], ["N", 0.5, 0.0, 0.4955], ["N", 0.6667, 0.3333, 0.4955], ["N", 0.8333, 0.6667, 0.4955], ["N", 0.8333, 0.1667, 0.4955], ["Ga", 0.0, 0.5, 0.4564], ["Ga", 0.1667, 0.8333, 0.4564], ["Ga", 0.0, 0.0, 0.4564], ["Ga", 0.1667, 0.3333, 0.4564], ["Ga", 0.3333, 0.6667, 0.4564], ["Ga", 0.3333, 0.1667, 0.4564], ["Ga", 0.5, 0.5, 0.4564], ["Ga", 0.6667, 0.8333, 0.4564], ["Ga", 0.5, 0.0, 0.4564], ["Ga", 0.6667, 0.3333, 0.4564], ["Ga", 0.8333, 0.6667, 0.4564], ["Ga", 0.8333, 0.1667, 0.4564], ["N", 0.1667, 0.6667, 0.4436], ["N", 0.3333, 1.0, 0.4436], ["N", 0.1667, 0.1667, 0.4436], ["N", 0.3333, 0.5, 0.4436], ["N", 0.5, 0.8333, 0.4436], ["N", 0.5, 0.3333, 0.4436], ["N", 0.6667, 0.6667, 0.4436], ["N", 0.8333, 1.0, 0.4436], ["N", 0.6667, 0.1667, 0.4436], ["N", 0.8333, 0.5, 0.4436], ["N", 0.0, 0.8333, 0.4436], ["N", 1.0, 0.3333, 0.4436], ["Ga", 0.1667, 0.6667, 0.4046], ["Ga", 0.3333, 1.0, 0.4046], ["Ga", 0.1667, 0.1667, 0.4046], ["Ga", 0.3333, 0.5, 0.4046], ["Ga", 0.5, 0.8333, 0.4046], ["Ga", 0.5, 0.3333, 0.4046], ["Ga", 0.6667, 0.6667, 0.4046], ["Ga", 0.8333, 1.0, 0.4046], ["Ga", 0.6667, 0.1667, 0.4046], ["Ga", 0.8333, 0.5, 0.4046], ["Ga", 0.0, 0.8333, 0.4046], ["Ga", 1.0, 0.3333, 0.4046], ["N", 0.0, 0.5, 0.3918], ["N", 0.1667, 0.8333, 0.3918], ["N", 0.0, 0.0, 0.3918], ["N", 0.1667, 0.3333, 0.3918], ["N", 0.3333, 0.6667, 0.3918], ["N", 0.3333, 0.1667, 0.3918], ["N", 0.5, 0.5, 0.3918], ["N", 0.6667, 0.8333, 0.3918], ["N", 0.5, 0.0, 0.3918], ["N", 0.6667, 0.3333, 0.3918], ["N", 0.8333, 0.6667, 0.3918], ["N", 0.8333, 0.1667, 0.3918], ["Ga", 0.0, 0.5, 0.3527], ["Ga", 0.1667, 0.8333, 0.3527], ["Ga", 0.0, 0.0, 0.3527], ["Ga", 0.1667, 0.3333, 0.3527], ["Ga", 0.3333, 0.6667, 0.3527], ["Ga", 0.3333, 0.1667, 0.3527], ["Ga", 0.5, 0.5, 0.3527], ["Ga", 0.6667, 0.8333, 0.3527], ["Ga", 0.5, 0.0, 0.3527], ["Ga", 0.6667, 0.3333, 0.3527], ["Ga", 0.8333, 0.6667, 0.3527], ["Ga", 0.8333, 0.1667, 0.3527], ["N", 0.1667, 0.6667, 0.3399], ["N", 0.3333, 1.0, 0.3399], ["N", 0.1667, 0.1667, 0.3399], ["N", 0.3333, 0.5, 0.3399], ["N", 0.5, 0.8333, 0.3399], ["N", 0.5, 0.3333, 0.3399], ["N", 0.6667, 0.6667, 0.3399], ["N", 0.8333, 1.0, 0.3399], ["N", 0.6667, 0.1667, 0.3399], ["N", 0.8333, 0.5, 0.3399], ["N", 0.0, 0.8333, 0.3399], ["N", 1.0, 0.3333, 0.3399], ["H", 0.3333, 1.0, 0.3196], ["H", 0.1667, 0.1667, 0.3196], ["H", 0.3333, 0.5, 0.3196], ["H", 0.5, 0.8333, 0.3196], ["H", 0.6667, 0.6667, 0.3196], ["H", 0.6667, 0.1667, 0.3196], ["H", 0.8333, 0.5, 0.3196], ["H", 0.0, 0.8333, 0.3196], ["H", 1.0, 0.3333, 0.3196], ["Ga", 0.9994, 0.5022, 0.0051], ["Ga", 0.1677, 0.8445, 0.9952], ["Ga", 0.9993, 0.0015, 0.0026], ["Ga", 0.1683, 0.3339, 0.0006], ["Ga", 0.337, 0.6689, 0.9999], ["Ga", 0.3346, 0.171, 0.0001], ["Ga", 0.4993, 0.4996, 0.0005], ["Ga", 0.6684, 0.8339, 0.0013], ["Ga", 0.5032, 0.0012, 0.0005], ["Ga", 0.6653, 0.33, 0.9995], ["Ga", 0.8357, 0.6711, 0.9988], ["Ga", 0.8303, 0.1654, 1.0], ["N", 0.1675, 0.6734, 0.01], ["N", 0.3343, 0.0015, 0.0114], ["N", 0.1676, 0.1684, 0.0138], ["N", 0.3328, 0.5025, 0.0133], ["N", 0.5011, 0.834, 0.0137], ["N", 0.5021, 0.3344, 0.0131], ["N", 0.6674, 0.6661, 0.0125], ["N", 0.8315, 0.001, 0.0142], ["N", 0.6668, 0.1663, 0.0138], ["N", 0.8319, 0.501, 0.0123], ["N", 0.0037, 0.835, 0.0128], ["N", 0.9999, 0.3347, 0.0123], ["Ga", 0.1686, 0.67, 0.0514], ["Ga", 0.3331, 0.9999, 0.051], ["Ga", 0.1673, 0.1668, 0.0522], ["Ga", 0.3337, 0.5006, 0.0519], ["Ga", 0.5008, 0.834, 0.0521], ["Ga", 0.5003, 0.3331, 0.0518], ["Ga", 0.6669, 0.6666, 0.0516], ["Ga", 0.8327, 1.0, 0.0524], ["Ga", 0.6666, 0.1664, 0.052], ["Ga", 0.8313, 0.5, 0.052], ["Ga", 0.0011, 0.8332, 0.0514], ["Ga", 0.9998, 0.3319, 0.0522], ["N", 0.0, 0.5, 0.0646], ["N", 0.1667, 0.8333, 0.0646], ["N", 0.0, 0.0, 0.0646], ["N", 0.1667, 0.3333, 0.0646], ["N", 0.3333, 0.6667, 0.0646], ["N", 0.3333, 0.1667, 0.0646], ["N", 0.5, 0.5, 0.0646], ["N", 0.6667, 0.8333, 0.0646], ["N", 0.5, 0.0, 0.0646], ["N", 0.6667, 0.3333, 0.0646], ["N", 0.8333, 0.6667, 0.0646], ["N", 0.8333, 0.1667, 0.0646], ["Ga", 0.0, 0.5, 0.1037], ["Ga", 0.1667, 0.8333, 0.1037], ["Ga", 0.0, 0.0, 0.1037], ["Ga", 0.1667, 0.3333, 0.1037], ["Ga", 0.3333, 0.6667, 0.1037], ["Ga", 0.3333, 0.1667, 0.1037], ["Ga", 0.5, 0.5, 0.1037], ["Ga", 0.6667, 0.8333, 0.1037], ["Ga", 0.5, 0.0, 0.1037], ["Ga", 0.6667, 0.3333, 0.1037], ["Ga", 0.8333, 0.6667, 0.1037], ["Ga", 0.8333, 0.1667, 0.1037], ["N", 0.1667, 0.6667, 0.1165], ["N", 0.3333, 1.0, 0.1165], ["N", 0.1667, 0.1667, 0.1165], ["N", 0.3333, 0.5, 0.1165], ["N", 0.5, 0.8333, 0.1165], ["N", 0.5, 0.3333, 0.1165], ["N", 0.6667, 0.6667, 0.1165], ["N", 0.8333, 1.0, 0.1165], ["N", 0.6667, 0.1667, 0.1165], ["N", 0.8333, 0.5, 0.1165], ["N", 0.0, 0.8333, 0.1165], ["N", 1.0, 0.3333, 0.1165], ["Ga", 0.1667, 0.6667, 0.1555], ["Ga", 0.3333, 1.0, 0.1555], ["Ga", 0.1667, 0.1667, 0.1555], ["Ga", 0.3333, 0.5, 0.1555], ["Ga", 0.5, 0.8333, 0.1555], ["Ga", 0.5, 0.3333, 0.1555], ["Ga", 0.6667, 0.6667, 0.1555], ["Ga", 0.8333, 1.0, 0.1555], ["Ga", 0.6667, 0.1667, 0.1555], ["Ga", 0.8333, 0.5, 0.1555], ["Ga", 0.0, 0.8333, 0.1555], ["Ga", 1.0, 0.3333, 0.1555], ["N", 0.0, 0.5, 0.1683], ["N", 0.1667, 0.8333, 0.1683], ["N", 0.0, 0.0, 0.1683], ["N", 0.1667, 0.3333, 0.1683], ["N", 0.3333, 0.6667, 0.1683], ["N", 0.3333, 0.1667, 0.1683], ["N", 0.5, 0.5, 0.1683], ["N", 0.6667, 0.8333, 0.1683], ["N", 0.5, 0.0, 0.1683], ["N", 0.6667, 0.3333, 0.1683], ["N", 0.8333, 0.6667, 0.1683], ["N", 0.8333, 0.1667, 0.1683], ["Ga", 0.0, 0.5, 0.2074], ["Ga", 0.1667, 0.8333, 0.2074], ["Ga", 0.0, 0.0, 0.2074], ["Ga", 0.1667, 0.3333, 0.2074], ["Ga", 0.3333, 0.6667, 0.2074], ["Ga", 0.3333, 0.1667, 0.2074], ["Ga", 0.5, 0.5, 0.2074], ["Ga", 0.6667, 0.8333, 0.2074], ["Ga", 0.5, 0.0, 0.2074], ["Ga", 0.6667, 0.3333, 0.2074], ["Ga", 0.8333, 0.6667, 0.2074], ["Ga", 0.8333, 0.1667, 0.2074], ["N", 0.1667, 0.6667, 0.2202], ["N", 0.3333, 1.0, 0.2202], ["N", 0.1667, 0.1667, 0.2202], ["N", 0.3333, 0.5, 0.2202], ["N", 0.5, 0.8333, 0.2202], ["N", 0.5, 0.3333, 0.2202], ["N", 0.6667, 0.6667, 0.2202], ["N", 0.8333, 1.0, 0.2202], ["N", 0.6667, 0.1667, 0.2202], ["N", 0.8333, 0.5, 0.2202], ["N", 0.0, 0.8333, 0.2202], ["N", 1.0, 0.3333, 0.2202], ["H", 0.3333, 1.0, 0.2405], ["H", 0.1667, 0.1667, 0.2405], ["H", 0.3333, 0.5, 0.2405], ["H", 0.5, 0.8333, 0.2405], ["H", 0.6667, 0.6667, 0.2405], ["H", 0.6667, 0.1667, 0.2405], ["H", 0.8333, 0.5, 0.2405], ["H", 0.0, 0.8333, 0.2405], ["H", 1.0, 0.3333, 0.2405], ["O", 0.5181, 0.9908, 0.9635], ["O", 0.3972, 0.3667, 0.7575], ["O", 0.0265, 0.4643, 0.8788], ["Nb", 0.6979, 0.5426, 0.844], ["Zr", 0.9879, 0.2914, 0.6217], ["Zr", 0.1453, 0.6597, 0.6209], ["O", 0.5666, 0.9439, 0.6468], ["O", 0.6245, 0.8516, 0.6895], ["Nb", 0.2819, 0.0546, 0.9328], ["Nb", 0.8317, 0.8604, 0.7606], ["Zr", 0.5744, 0.5103, 0.7785], ["O", 0.1111, 0.9728, 0.6461], ["O", 0.3744, 0.702, 0.964], ["O", 0.9989, 0.5896, 0.9268], ["O", 0.6416, 0.3489, 0.5964], ["O", 0.4824, 0.493, 0.9138], ["O", 0.6988, 0.3418, 0.9081], ["O", 0.1534, 0.7964, 0.5964], ["O", 0.8549, 0.0113, 0.8207], ["Nb", 0.4436, 0.7638, 0.6651], ["Nb", 0.2088, 0.2698, 0.7506], ["O", 0.5061, 0.3916, 0.8544], ["O", 0.0997, 0.1854, 0.6346], ["Nb", 0.1494, 0.0374, 0.69], ["Nb", 0.4579, 0.5979, 0.8898], ["Nb", 0.3285, 0.499, 0.6179], ["O", 0.5344, 0.0291, 0.5956], ["O", 0.6828, 0.0038, 0.9244], ["O", 0.1862, 0.3234, 0.6846], ["O", 0.183, 0.3348, 0.9645], ["O", 0.174, 0.8858, 0.9581], ["O", 0.4204, 0.4825, 0.8081], ["Nb", 0.8754, 0.4861, 0.8983], ["Zr", 0.6814, 0.1941, 0.9351], ["Nb", 0.8599, 0.0181, 0.9413], ["O", 0.659, 0.8583, 0.5969], ["O", 0.2307, 0.2017, 0.8286], ["O", 0.3372, 0.636, 0.694], ["Nb", 0.6635, 0.0043, 0.615], ["O", 0.6684, 0.8385, 0.9632], ["Nb", 0.0004, 0.0191, 0.8864], ["O", 0.3123, 0.4889, 0.864], ["O", 0.8584, 0.6867, 0.9635], ["O", 0.8045, 0.6398, 0.5972], ["O", 0.6601, 0.7134, 0.775], ["O", 0.8983, 0.3086, 0.9181], ["O", 0.0036, 0.1482, 0.9197], ["O", 0.8225, 0.1508, 0.9636], ["O", 0.321, 0.1549, 0.6692], ["O", 0.7873, 0.7291, 0.8315], ["O", 0.7024, 0.3658, 0.6938], ["Nb", 0.723, 0.5217, 0.7113], ["O", 0.9858, 0.9033, 0.7843], ["O", 0.9505, 0.98, 0.6826], ["O", 0.1633, 0.8992, 0.7006], ["O", 0.1747, 0.4757, 0.6385], ["O", 0.2948, 0.7669, 0.6503], ["O", 0.7911, 0.7943, 0.6493], ["O", 0.1696, 0.1311, 0.7253], ["Nb", 0.0589, 0.3416, 0.8986], ["O", 0.3906, 0.3747, 0.6346], ["O", 0.9724, 0.0035, 0.967], ["O", 0.6716, 0.3014, 0.9644], ["O", 0.0062, 0.4486, 0.6911], ["O", 0.0708, 0.2119, 0.8739], ["Nb", 0.3505, 0.3816, 0.8383], ["O", 0.8232, 0.0101, 0.7578], ["O", 0.014, 0.4755, 0.5983], ["O", 0.6908, 0.4986, 0.7484], ["Zr", 0.9651, 0.7545, 0.931], ["O", 0.3219, 0.6458, 0.597], ["O", 0.0388, 0.9707, 0.8536], ["O", 0.7137, 0.4835, 0.6476], ["O", 0.464, 0.7468, 0.9097], ["O", 0.9617, 0.9608, 0.5983], ["Nb", 0.5214, 0.842, 0.944], ["O", 0.8141, 0.9643, 0.8765], ["O", 0.5058, 0.5264, 0.5954], ["O", 0.9945, 0.617, 0.6476], ["O", 0.8282, 0.1767, 0.5945], ["O", 0.847, 0.0728, 0.6363], ["O", 0.2902, 0.2162, 0.9166], ["O", 0.3131, 0.1434, 0.6001], ["O", 0.866, 0.3259, 0.6462], ["Nb", 0.8714, 0.4662, 0.6681], ["O", 0.4466, 0.0734, 0.9226], ["O", 0.4731, 0.4728, 0.9647], ["O", 0.1177, 0.1961, 0.7818], ["O", 0.2308, 0.4424, 0.9165], ["Nb", 0.268, 0.1776, 0.6342], ["O", 0.6368, 0.6085, 0.693], ["O", 0.8289, 0.8021, 0.7242], ["Nb", 0.1745, 0.4577, 0.7001], ["Nb", 0.3274, 0.3647, 0.9414], ["O", 0.8155, 0.4925, 0.8581], ["O", 0.5648, 0.8346, 0.8387], ["Nb", 0.7301, 0.8621, 0.8443], ["O", 0.3249, 0.1847, 0.9634], ["O", 0.185, 0.353, 0.5951], ["O", 0.6175, 0.659, 0.8689], ["O", 0.6658, 0.4711, 0.8093], ["O", 0.8482, 0.6429, 0.8991], ["O", 0.897, 0.6197, 0.6977], ["O", 0.167, 0.4054, 0.7371], ["Nb", 0.762, 0.8087, 0.6882], ["Nb", 0.6545, 0.498, 0.6145], ["O", 0.4661, 0.6455, 0.6432], ["Zr", 0.0409, 0.0448, 0.8132], ["Nb", 0.9413, 0.9632, 0.635], ["O", 0.8707, 0.8815, 0.9189], ["O", 0.1201, 0.9481, 0.9087]]}, "structure_after_r2scan": {"lattice_angstrom": [[9.567, 5.524, 0.0], [-9.567, 5.524, 0.0], [0.0, 0.0, 50.092]], "sites_fractional": [["Ga", 0.0021, 0.496, 0.5617], ["Ga", 0.166, 0.8298, 0.5607], ["Ga", 0.9965, 0.9954, 0.5615], ["Ga", 0.1702, 0.3341, 0.5587], ["Ga", 0.3329, 0.6659, 0.5595], ["Ga", 0.3314, 0.1635, 0.5622], ["Ga", 0.5011, 0.5041, 0.5578], ["Ga", 0.6663, 0.8339, 0.56], ["Ga", 0.5013, 0.0023, 0.5597], ["Ga", 0.6641, 0.3327, 0.5598], ["Ga", 0.8325, 0.6646, 0.5609], ["Ga", 0.8338, 0.1693, 0.5581], ["N", 0.1656, 0.6631, 0.5471], ["N", 0.3327, 0.9992, 0.5481], ["N", 0.1647, 0.1622, 0.5485], ["N", 0.3341, 0.5013, 0.546], ["N", 0.4994, 0.8335, 0.5475], ["N", 0.4957, 0.3317, 0.5476], ["N", 0.6702, 0.6707, 0.5468], ["N", 0.8336, 0.0002, 0.5474], ["N", 0.6667, 0.1697, 0.5465], ["N", 0.8351, 0.4983, 0.5483], ["N", 0.9988, 0.831, 0.5482], ["N", 0.0028, 0.3328, 0.5467], ["Ga", 0.1662, 0.6659, 0.5085], ["Ga", 0.3331, 1.0, 0.5089], ["Ga", 0.1664, 0.1655, 0.5089], ["Ga", 0.3332, 0.5005, 0.5076], ["Ga", 0.4999, 0.8333, 0.5084], ["Ga", 0.4988, 0.3323, 0.5085], ["Ga", 0.6679, 0.668, 0.5081], ["Ga", 0.8339, 0.9999, 0.5084], ["Ga", 0.6665, 0.1673, 0.5079], ["Ga", 0.8342, 0.5, 0.5089], ["Ga", 0.9998, 0.8329, 0.5089], ["Ga", 0.0006, 0.3341, 0.5081], ["N", 0.0, 0.5, 0.4955], ["N", 0.1667, 0.8333, 0.4955], ["N", 0.0, 0.0, 0.4955], ["N", 0.1667, 0.3333, 0.4955], ["N", 0.3333, 0.6667, 0.4955], ["N", 0.3333, 0.1667, 0.4955], ["N", 0.5, 0.5, 0.4955], ["N", 0.6667, 0.8333, 0.4955], ["N", 0.5, 0.0, 0.4955], ["N", 0.6667, 0.3333, 0.4955], ["N", 0.8333, 0.6667, 0.4955], ["N", 0.8333, 0.1667, 0.4955], ["Ga", 0.0, 0.5, 0.4564], ["Ga", 0.1667, 0.8333, 0.4564], ["Ga", 0.0, 0.0, 0.4564], ["Ga", 0.1667, 0.3333, 0.4564], ["Ga", 0.3333, 0.6667, 0.4564], ["Ga", 0.3333, 0.1667, 0.4564], ["Ga", 0.5, 0.5, 0.4564], ["Ga", 0.6667, 0.8333, 0.4564], ["Ga", 0.5, 0.0, 0.4564], ["Ga", 0.6667, 0.3333, 0.4564], ["Ga", 0.8333, 0.6667, 0.4564], ["Ga", 0.8333, 0.1667, 0.4564], ["N", 0.1667, 0.6667, 0.4436], ["N", 0.3333, 1.0, 0.4436], ["N", 0.1667, 0.1667, 0.4436], ["N", 0.3333, 0.5, 0.4436], ["N", 0.5, 0.8333, 0.4436], ["N", 0.5, 0.3333, 0.4436], ["N", 0.6667, 0.6667, 0.4436], ["N", 0.8333, 1.0, 0.4436], ["N", 0.6667, 0.1667, 0.4436], ["N", 0.8333, 0.5, 0.4436], ["N", 0.0, 0.8333, 0.4436], ["N", 1.0, 0.3333, 0.4436], ["Ga", 0.1667, 0.6667, 0.4046], ["Ga", 0.3333, 1.0, 0.4046], ["Ga", 0.1667, 0.1667, 0.4046], ["Ga", 0.3333, 0.5, 0.4046], ["Ga", 0.5, 0.8333, 0.4046], ["Ga", 0.5, 0.3333, 0.4046], ["Ga", 0.6667, 0.6667, 0.4046], ["Ga", 0.8333, 1.0, 0.4046], ["Ga", 0.6667, 0.1667, 0.4046], ["Ga", 0.8333, 0.5, 0.4046], ["Ga", 0.0, 0.8333, 0.4046], ["Ga", 1.0, 0.3333, 0.4046], ["N", 0.0, 0.5, 0.3918], ["N", 0.1667, 0.8333, 0.3918], ["N", 0.0, 0.0, 0.3918], ["N", 0.1667, 0.3333, 0.3918], ["N", 0.3333, 0.6667, 0.3918], ["N", 0.3333, 0.1667, 0.3918], ["N", 0.5, 0.5, 0.3918], ["N", 0.6667, 0.8333, 0.3918], ["N", 0.5, 0.0, 0.3918], ["N", 0.6667, 0.3333, 0.3918], ["N", 0.8333, 0.6667, 0.3918], ["N", 0.8333, 0.1667, 0.3918], ["Ga", 0.0, 0.5, 0.3527], ["Ga", 0.1667, 0.8333, 0.3527], ["Ga", 0.0, 0.0, 0.3527], ["Ga", 0.1667, 0.3333, 0.3527], ["Ga", 0.3333, 0.6667, 0.3527], ["Ga", 0.3333, 0.1667, 0.3527], ["Ga", 0.5, 0.5, 0.3527], ["Ga", 0.6667, 0.8333, 0.3527], ["Ga", 0.5, 0.0, 0.3527], ["Ga", 0.6667, 0.3333, 0.3527], ["Ga", 0.8333, 0.6667, 0.3527], ["Ga", 0.8333, 0.1667, 0.3527], ["N", 0.1667, 0.6667, 0.3399], ["N", 0.3333, 1.0, 0.3399], ["N", 0.1667, 0.1667, 0.3399], ["N", 0.3333, 0.5, 0.3399], ["N", 0.5, 0.8333, 0.3399], ["N", 0.5, 0.3333, 0.3399], ["N", 0.6667, 0.6667, 0.3399], ["N", 0.8333, 1.0, 0.3399], ["N", 0.6667, 0.1667, 0.3399], ["N", 0.8333, 0.5, 0.3399], ["N", 0.0, 0.8333, 0.3399], ["N", 1.0, 0.3333, 0.3399], ["H", 0.3333, 1.0, 0.3196], ["H", 0.1667, 0.1667, 0.3196], ["H", 0.3333, 0.5, 0.3196], ["H", 0.5, 0.8333, 0.3196], ["H", 0.6667, 0.6667, 0.3196], ["H", 0.6667, 0.1667, 0.3196], ["H", 0.8333, 0.5, 0.3196], ["H", 0.0, 0.8333, 0.3196], ["H", 1.0, 0.3333, 0.3196], ["Ga", 0.999, 0.5015, 0.0049], ["Ga", 0.1669, 0.8435, 0.9956], ["Ga", 0.9989, 0.0009, 0.0019], ["Ga", 0.1685, 0.3339, 0.0], ["Ga", 0.3363, 0.6685, 0.9999], ["Ga", 0.3343, 0.1702, 0.9998], ["Ga", 0.499, 0.4985, 0.0001], ["Ga", 0.6674, 0.8329, 0.001], ["Ga", 0.5028, 0.0007, 0.0003], ["Ga", 0.6654, 0.3296, 0.9994], ["Ga", 0.8357, 0.6699, 0.9987], ["Ga", 0.8298, 0.1643, 0.9996], ["N", 0.1673, 0.6728, 0.0103], ["N", 0.3344, 0.0015, 0.0115], ["N", 0.1672, 0.1679, 0.0134], ["N", 0.3327, 0.5019, 0.0131], ["N", 0.5011, 0.8336, 0.0136], ["N", 0.5018, 0.3336, 0.013], ["N", 0.6672, 0.6656, 0.0122], ["N", 0.8311, 1.0, 0.0139], ["N", 0.667, 0.1657, 0.0137], ["N", 0.8317, 0.5, 0.0125], ["N", 0.0029, 0.8348, 0.0127], ["N", 0.9998, 0.3338, 0.0121], ["Ga", 0.1685, 0.6699, 0.0513], ["Ga", 0.3333, 0.0001, 0.0509], ["Ga", 0.1671, 0.1668, 0.0519], ["Ga", 0.3336, 0.5003, 0.0517], ["Ga", 0.5008, 0.834, 0.052], ["Ga", 0.5002, 0.3331, 0.0516], ["Ga", 0.6668, 0.6665, 0.0514], ["Ga", 0.8326, 0.9999, 0.0522], ["Ga", 0.6665, 0.1663, 0.0519], ["Ga", 0.8312, 0.4999, 0.0519], ["Ga", 0.0009, 0.8333, 0.0513], ["Ga", 0.9998, 0.3317, 0.0519], ["N", 0.0, 0.5, 0.0646], ["N", 0.1667, 0.8333, 0.0646], ["N", 0.0, 0.0, 0.0646], ["N", 0.1667, 0.3333, 0.0646], ["N", 0.3333, 0.6667, 0.0646], ["N", 0.3333, 0.1667, 0.0646], ["N", 0.5, 0.5, 0.0646], ["N", 0.6667, 0.8333, 0.0646], ["N", 0.5, 0.0, 0.0646], ["N", 0.6667, 0.3333, 0.0646], ["N", 0.8333, 0.6667, 0.0646], ["N", 0.8333, 0.1667, 0.0646], ["Ga", 0.0, 0.5, 0.1037], ["Ga", 0.1667, 0.8333, 0.1037], ["Ga", 0.0, 0.0, 0.1037], ["Ga", 0.1667, 0.3333, 0.1037], ["Ga", 0.3333, 0.6667, 0.1037], ["Ga", 0.3333, 0.1667, 0.1037], ["Ga", 0.5, 0.5, 0.1037], ["Ga", 0.6667, 0.8333, 0.1037], ["Ga", 0.5, 0.0, 0.1037], ["Ga", 0.6667, 0.3333, 0.1037], ["Ga", 0.8333, 0.6667, 0.1037], ["Ga", 0.8333, 0.1667, 0.1037], ["N", 0.1667, 0.6667, 0.1165], ["N", 0.3333, 1.0, 0.1165], ["N", 0.1667, 0.1667, 0.1165], ["N", 0.3333, 0.5, 0.1165], ["N", 0.5, 0.8333, 0.1165], ["N", 0.5, 0.3333, 0.1165], ["N", 0.6667, 0.6667, 0.1165], ["N", 0.8333, 1.0, 0.1165], ["N", 0.6667, 0.1667, 0.1165], ["N", 0.8333, 0.5, 0.1165], ["N", 0.0, 0.8333, 0.1165], ["N", 1.0, 0.3333, 0.1165], ["Ga", 0.1667, 0.6667, 0.1555], ["Ga", 0.3333, 1.0, 0.1555], ["Ga", 0.1667, 0.1667, 0.1555], ["Ga", 0.3333, 0.5, 0.1555], ["Ga", 0.5, 0.8333, 0.1555], ["Ga", 0.5, 0.3333, 0.1555], ["Ga", 0.6667, 0.6667, 0.1555], ["Ga", 0.8333, 1.0, 0.1555], ["Ga", 0.6667, 0.1667, 0.1555], ["Ga", 0.8333, 0.5, 0.1555], ["Ga", 0.0, 0.8333, 0.1555], ["Ga", 1.0, 0.3333, 0.1555], ["N", 0.0, 0.5, 0.1683], ["N", 0.1667, 0.8333, 0.1683], ["N", 0.0, 0.0, 0.1683], ["N", 0.1667, 0.3333, 0.1683], ["N", 0.3333, 0.6667, 0.1683], ["N", 0.3333, 0.1667, 0.1683], ["N", 0.5, 0.5, 0.1683], ["N", 0.6667, 0.8333, 0.1683], ["N", 0.5, 0.0, 0.1683], ["N", 0.6667, 0.3333, 0.1683], ["N", 0.8333, 0.6667, 0.1683], ["N", 0.8333, 0.1667, 0.1683], ["Ga", 0.0, 0.5, 0.2074], ["Ga", 0.1667, 0.8333, 0.2074], ["Ga", 0.0, 0.0, 0.2074], ["Ga", 0.1667, 0.3333, 0.2074], ["Ga", 0.3333, 0.6667, 0.2074], ["Ga", 0.3333, 0.1667, 0.2074], ["Ga", 0.5, 0.5, 0.2074], ["Ga", 0.6667, 0.8333, 0.2074], ["Ga", 0.5, 0.0, 0.2074], ["Ga", 0.6667, 0.3333, 0.2074], ["Ga", 0.8333, 0.6667, 0.2074], ["Ga", 0.8333, 0.1667, 0.2074], ["N", 0.1667, 0.6667, 0.2202], ["N", 0.3333, 1.0, 0.2202], ["N", 0.1667, 0.1667, 0.2202], ["N", 0.3333, 0.5, 0.2202], ["N", 0.5, 0.8333, 0.2202], ["N", 0.5, 0.3333, 0.2202], ["N", 0.6667, 0.6667, 0.2202], ["N", 0.8333, 1.0, 0.2202], ["N", 0.6667, 0.1667, 0.2202], ["N", 0.8333, 0.5, 0.2202], ["N", 0.0, 0.8333, 0.2202], ["N", 1.0, 0.3333, 0.2202], ["H", 0.3333, 1.0, 0.2405], ["H", 0.1667, 0.1667, 0.2405], ["H", 0.3333, 0.5, 0.2405], ["H", 0.5, 0.8333, 0.2405], ["H", 0.6667, 0.6667, 0.2405], ["H", 0.6667, 0.1667, 0.2405], ["H", 0.8333, 0.5, 0.2405], ["H", 0.0, 0.8333, 0.2405], ["H", 1.0, 0.3333, 0.2405], ["O", 0.5176, 0.9893, 0.9636], ["O", 0.403, 0.3523, 0.7571], ["O", 0.0169, 0.448, 0.8779], ["Nb", 0.6909, 0.5323, 0.8444], ["Zr", 0.0003, 0.2957, 0.6222], ["Zr", 0.1525, 0.6615, 0.6207], ["O", 0.5798, 0.9517, 0.6473], ["O", 0.6428, 0.8525, 0.6883], ["Nb", 0.275, 0.0462, 0.9331], ["Nb", 0.8239, 0.8429, 0.7606], ["Zr", 0.5742, 0.4992, 0.7787], ["O", 0.1274, 0.977, 0.6446], ["O", 0.3711, 0.7, 0.9639], ["O", 0.006, 0.5926, 0.9238], ["O", 0.636, 0.3439, 0.5964], ["O", 0.4777, 0.4801, 0.9132], ["O", 0.6907, 0.3296, 0.9074], ["O", 0.1582, 0.7968, 0.5961], ["O", 0.8518, 0.9977, 0.8198], ["Nb", 0.4539, 0.7736, 0.6655], ["Nb", 0.2155, 0.26, 0.7493], ["O", 0.4971, 0.3801, 0.8538], ["O", 0.1159, 0.1932, 0.6362], ["Nb", 0.165, 0.0306, 0.6883], ["Nb", 0.4483, 0.5865, 0.8902], ["Nb", 0.3416, 0.5061, 0.6178], ["O", 0.5423, 0.0271, 0.5955], ["O", 0.6771, 0.9983, 0.9241], ["O", 0.2145, 0.3576, 0.6843], ["O", 0.1792, 0.3328, 0.9638], ["O", 0.1747, 0.885, 0.9589], ["O", 0.4183, 0.4739, 0.8076], ["Nb", 0.8684, 0.4744, 0.8978], ["Zr", 0.6781, 0.1901, 0.9354], ["Nb", 0.8525, 0.0087, 0.9412], ["O", 0.6689, 0.8627, 0.597], ["O", 0.2188, 0.196, 0.8279], ["O", 0.3519, 0.6587, 0.6958], ["Nb", 0.6746, 0.0088, 0.6151], ["O", 0.6645, 0.8344, 0.963], ["Nb", 0.9977, 0.014, 0.8862], ["O", 0.3072, 0.484, 0.8633], ["O", 0.859, 0.6776, 0.9634], ["O", 0.7921, 0.6314, 0.5971], ["O", 0.6503, 0.701, 0.7751], ["O", 0.897, 0.3118, 0.9192], ["O", 0.9909, 0.1424, 0.9192], ["O", 0.8188, 0.1447, 0.9634], ["O", 0.336, 0.1585, 0.6683], ["O", 0.7803, 0.7175, 0.8317], ["O", 0.7218, 0.3761, 0.6951], ["Nb", 0.7364, 0.5315, 0.7119], ["O", 0.9776, 0.8841, 0.7838], ["O", 0.9628, 0.9685, 0.6817], ["O", 0.1856, 0.8959, 0.6985], ["O", 0.1829, 0.4812, 0.6375], ["O", 0.3062, 0.7721, 0.6493], ["O", 0.8008, 0.7927, 0.6477], ["O", 0.1815, 0.1303, 0.7222], ["Nb", 0.0551, 0.3347, 0.899], ["O", 0.4133, 0.3814, 0.633], ["O", 0.9706, 0.9981, 0.9663], ["O", 0.6713, 0.3016, 0.9642], ["O", 0.0232, 0.4654, 0.6921], ["O", 0.0717, 0.2078, 0.8743], ["Nb", 0.3431, 0.3745, 0.8379], ["O", 0.8196, 0.9945, 0.7572], ["O", 0.0207, 0.4776, 0.598], ["O", 0.7038, 0.5059, 0.749], ["Zr", 0.9564, 0.7437, 0.9298], ["O", 0.3291, 0.6481, 0.5967], ["O", 0.0335, 0.9622, 0.8538], ["O", 0.7238, 0.4779, 0.6469], ["O", 0.4593, 0.7384, 0.9099], ["O", 0.9727, 0.9664, 0.5983], ["Nb", 0.5165, 0.8383, 0.9438], ["O", 0.8118, 0.9605, 0.8759], ["O", 0.5063, 0.5331, 0.5942], ["O", 0.0025, 0.6216, 0.6469], ["O", 0.8358, 0.1801, 0.595], ["O", 0.8612, 0.0752, 0.6363], ["O", 0.2761, 0.205, 0.9166], ["O", 0.3178, 0.1457, 0.5992], ["O", 0.8814, 0.3303, 0.6472], ["Nb", 0.8848, 0.4724, 0.6687], ["O", 0.4395, 0.0663, 0.9226], ["O", 0.4701, 0.4712, 0.9644], ["O", 0.1176, 0.1734, 0.7791], ["O", 0.2321, 0.4393, 0.9156], ["Nb", 0.2801, 0.1815, 0.6337], ["O", 0.6387, 0.6003, 0.6918], ["O", 0.8263, 0.7857, 0.724], ["Nb", 0.1925, 0.4778, 0.7024], ["Nb", 0.325, 0.358, 0.9413], ["O", 0.8122, 0.4858, 0.8585], ["O", 0.5638, 0.8335, 0.8377], ["Nb", 0.7248, 0.8533, 0.8444], ["O", 0.3251, 0.1834, 0.9631], ["O", 0.1932, 0.3539, 0.5954], ["O", 0.6066, 0.6508, 0.8685], ["O", 0.6636, 0.4606, 0.8098], ["O", 0.8275, 0.6239, 0.9005], ["O", 0.9051, 0.6348, 0.6954], ["O", 0.1789, 0.403, 0.7379], ["Nb", 0.7718, 0.8003, 0.687], ["Nb", 0.6466, 0.4886, 0.6157], ["O", 0.4712, 0.6486, 0.6441], ["Zr", 0.0363, 0.0299, 0.8122], ["Nb", 0.952, 0.9638, 0.6351], ["O", 0.8639, 0.8749, 0.9183], ["O", 0.1129, 0.9379, 0.9088]]}, "definitions": "The barrier for holes is the channel's valence edge less the insulator's, and that for electrons is the insulator's conduction edge less the channel's. By our own rule, the glass's valence edge passes over one filled level for every 20 anions, which in oxides usually puts it 0.2 to 0.7 eV under the highest, and with nitrogen can put it further. Its conduction edge passes over up to as many empty levels that are spread over fewer than ten atoms.", "run_times": ["r²SCAN and HSE06 on the channel's crystal (4 atoms): 11 s on 16 vCPUs (Intel Xeon).", "melt, quench and vibrations of the glass with PET-MAD, 6 runs (102 atoms): 2,192 to 2,818 s each on 4 vCPUs (AMD EPYC).", "r²SCAN relaxation of the glass in the DFT code, 6 runs (102 atoms): 332 to 921 s each on 16 vCPUs (AMD EPYC, Intel Xeon).", "levels of the glass in the DFT code, once with HSE06 and twice with dielectric-dependent PBE0, 6 runs (102 atoms): 300 to 539 s each on 16 vCPUs (AMD EPYC).", "melt and quench of the insulator on the channel with PET-MAD, 10 runs (279 atoms): 757 to 2,147 s each on 16 vCPUs (AMD EPYC, Intel Xeon).", "r²SCAN relaxation of the stack in the DFT code, 10 runs (369 atoms): 416 to 906 s each on 16 vCPUs (AMD EPYC, Intel Xeon)."]}